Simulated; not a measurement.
{"formula": "LiYF4", "space_group": "I4_1/a", "property": "the elastic constants, and the bulk, shear and Young's moduli, in a hybrid", "method": {"name": "small strains in a hybrid, starting from the crystal as relaxed in r²SCANh", "program": "dft", "run_in": "r²SCANh", "as_run": ["The DFT code strained the relaxed crystal in r²SCANh. Its stresses are corrected for a coarse k-mesh by runs of r²SCAN."], "in_general": "The crystal is strained slightly along each independent direction, in the hybrid that relaxed it and its own magnetic order. Each cell's atoms are relaxed on a coarse k-mesh, and r²SCAN's change of stress on a fine one corrects for that, except in a magnetic or correlated insulator, or where a strain nearly closes r²SCAN's gap. The moduli are Hill's means at 0 K. The DFT code relaxes the crystal and each strained cell's atoms, and gives the stresses. Our own scripts combine them and fit the constants."}, "notes": ["The DFT code strained the relaxed crystal in r²SCANh. Its stresses are corrected for a coarse k-mesh by runs of r²SCAN."], "structure": {"origin_choice": 2, "cell": {"a": 5.148, "c": 10.71}, "sites": [["Li", "4a", 0, 0.25, 0.125], ["Y", "4b", 0, 0.25, 0.625], ["F", "16f", 0.1636, 0.0306, 0.794]], "relaxed_in": "r²SCANh", "starting_structure": "a measured one from the Crystallography Open Database"}, "values": {"bulk_modulus_in_GPa": 88, "shear_modulus_in_GPa": 34, "Young's_modulus_in_GPa": 91}, "notes_on_the_results": {"notes": ["Elastic constants in GPa (atoms relaxed under strains of about 1%, x along a and y in the plane of a and b): C₁₁ = 127, C₁₂ = 57.5, C₁₃ = 65.6, C₃₃ = 174, C₄₄ = 41.8, C₆₆ = 24.1, C₁₆ = 13.3.", "A polycrystal, by Hill's mean: bulk modulus 88.4 GPa, shear modulus 34.4 GPa, Young's modulus 91.4 GPa, Poisson's ratio 0.33.", "Held at the hybrid's lattice and not its own, and with its atoms relaxed, r²SCAN gives a bulk modulus of 89.6 GPa and a shear modulus of 33.6 GPa."]}, "run_times": {"this_calculation": ["r²SCAN relaxation in a fixed cell for the elastic constants (12 atoms, 128 k-points, 4 steps): 20 s on 4 vCPUs (AMD EPYC).", "r²SCAN relaxation in a fixed cell for the elastic constants, 4 runs (12 atoms, 128 k-points): from 8 s (5 steps) to 15 s (6 steps) on 16 vCPUs (AMD EPYC), summing to 48 s.", "r²SCANh relaxation in a fixed cell for the elastic constants, 4 runs (12 atoms, 3×3×3 k-mesh): from 34 s (3 steps) to 48 s (2 steps) on 16 vCPUs, summing to 2.8 min.", "r²SCAN single point for the elastic constants, 8 runs (12 atoms): from 2 s (3×3×3 k-mesh) to 9 s (128 k-points) on 4 vCPUs (AMD EPYC), summing to 39 s.", "Together these used 61 vCPU-minutes."]}}